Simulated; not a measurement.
{"formula": "OsS2", "space_group": "Pa-3", "property": "surface energy and band edges", "of": {"face": "(1 1 1)", "termination": "3 S, with S at 0.75 Å beneath it as cut"}, "method": {"name": "r²SCAN on a slab, with HSE06 for the band edges that are marked so", "program": "dft", "known_error": "In our tests on ten faces, ionisation energies were on average 0.4 eV off in HSE06 and 0.8 in r²SCAN, and up to 1.1 and 1.7 too low (MgO), and seven faces' affinities 0.3 and 0.4 eV off on average, and up to 0.9 and 1.2; the surface energy is untested."}, "notes": ["The band edges given are the crystal's own.", "Broken S–S bonds may be left dangling, and a face that rebonds can have a far lower energy and other band edges.", "The surface stress is rough: in our test on one face of a metal, it went from 0.8 to 1.9 N/m with the mesh and the thickness.", "The cut breaks 10.9 Os–S (2.36 Å) and 7.3 S–S (2.25 Å) bonds per nm², for the two new faces together.", "The slab is bare and stoichiometric. A learned potential (PET-OMat) chose its cut and starting positions, from which r²SCAN relaxed it, with its middle held. A reconstruction may have been missed.", "The remaining notes are on the crystal's structure and ground state.", "The ground state's two gaps alone don't show whether spin–orbit coupling has inverted the bands."], "caution": "Some of these results are doubtful; see the notes after them.", "structure": {"cell": {"a": 5.639}, "sites": [["Os", "4a", 0, 0, 0], ["S", "8c", 0.385, 0.385, 0.385]], "relaxed_in": "r²SCAN", "starting_structure": "a measured one from the Crystallography Open Database", "slab": {"atoms": 72, "thickness_A": 19.5, "surface_cell": {"a": 7.97, "b": 7.97, "gamma": 60.0}}}, "values": {"surface_energy_J_per_m2": 1.82, "ionisation_energy_eV": 6.31, "electron_affinity_eV": 6.17, "ionisation_energy_hse06_eV": 6.74, "electron_affinity_hse06_eV": 5.97, "work_function_eV": 5.71, "gap_at_face_eV": 0.0, "tensile_surface_stress_averaged_over_directions_N_per_m": 3.6, "outer_atoms_move_out_from_slab_middle_A": {"S": -0.21}}, "ground_state": {"method": "r²SCAN", "program": "dft", "energy_above_hull_meV_per_atom": 0, "magnetic_order": "none"}, "notes_on_the_results": {"notes": ["The face has states of its own at the Fermi level. Moments or a larger reconstruction could open a gap and lower the energy.", "In the slab's middle the Fermi level lies 0.5 eV above the crystal's gap. In a thick crystal, charge would pass between the face and the inside and bend the bands, so the ionisation energy and the affinity may be too high by about as much.", "The band edges in HSE06 rest on its gap for the crystal, of 0.77 eV. In our tests on eight semiconductors of Ru or Ir, HSE06's gaps were 0.3 eV wider than measured on average, and r²SCAN's were the nearer in six.", "HSE06 was run on a mesh that is coarse for a slab with no gap, so its band edges are less sure.", "The values leave out spin–orbit coupling, which takes the crystal's gap from 0.14 to 0.07 eV, and can move both band edges. If it inverts the bands, the real face may have states that cross the gap.", "The remaining notes are on the crystal's structure and ground state.", "Learned potentials relaxed some other structures of this formula and put them higher, and DFT didn't calculate them, so one may still be lower.", "In r²SCAN, a gap as narrow as this crystal's is often half the real one, or less."]}, "run_times": {"this_property": ["The learned potential PET-OMat, first guess at the structure, which DFT may not use (12 atoms): 10 s on 4 vCPUs (Intel Xeon).", "The learned potential PET-OMat, screening and relaxations of candidate slabs, 3 runs (at most 128 atoms): from 55 s (1 face) to 3.2 min (8 faces) on 16 vCPUs, summing to 5.5 min.", "r²SCAN relaxation in a fixed cell (24 atoms, 16 k-points, cell with vacuum, 6 steps): 47 s on 4 vCPUs (Intel Xeon 6975P-C).", "r²SCAN relaxation in a fixed cell, 6 runs (cell with vacuum): from 22 s (48 atoms, 9 k-points, 8 steps) to 87 s (60 atoms, 12 k-points, 6 steps) on 16 vCPUs (Intel Xeon), summing to 4.4 min.", "r²SCAN single point, 6 runs: from 7 s (12 atoms, 150 k-points) to 3.2 min (12 atoms, 980 k-points) on 4 vCPUs, summing to 4.8 min.", "r²SCAN single point, 6 runs (cell with vacuum): from 14 s (48 atoms, 9 k-points) to 66 s (60 atoms, 20 k-points) on 16 vCPUs (Intel Xeon), summing to 3.7 min.", "r²SCAN single point with band energies, 2 runs (cell with vacuum): 1.8 min (36 atoms, 25 k-points, bands at 28 k-points) and 1.9 min (60 atoms, 20 k-points, bands at 22 k-points) on 16 vCPUs (Intel Xeon).", "r²SCAN single point with band energies (12 atoms, 5×5×5 k-mesh, bands at 1 k-point): 6 s on 4 vCPUs (Intel Xeon).", "HSE06 single point with band energies (12 atoms, 5×5×5 k-mesh, bands at 1 k-point): 20 s on 16 vCPUs (Intel Xeon).", "HSE06 single point, 4 runs: from 15 s (12 atoms, 5×5×5 k-mesh) to 3.5 min (48 atoms, 9 k-points, cell with vacuum) on 16 vCPUs, summing to 6.3 min.", "Together these used 6.8 vCPU-hours.", "These runs were for 3 cuts of its faces together."]}}